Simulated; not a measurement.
{"formula": "ZrPt3Al2", "space_group": "P6_3/mmc", "property": "surface energy and work function", "of": {"face": "(1 0 -1 0)", "termination": "half a plane of ZrPt, with PtAl at 1.23 Å beneath it as cut"}, "method": {"name": "r²SCAN on a slab", "program": "dft", "known_error": "In our r²SCAN tests, work functions were 0.2 eV too low on average and up to 0.7 (37 faces of 16 crystals), and five elements' mean surface energies within 21% of measurement; compounds' are untested."}, "notes": ["The surface stress is rough: in our test on one face of a metal, it went from 0.8 to 1.9 N/m with the mesh and the thickness.", "The cut leaves half of one plane on each side, and a face that ends in a whole plane can have very different values.", "The slab is bare and stoichiometric. A learned potential (PET-OMat) chose its cut and starting positions, from which r²SCAN relaxed it. A reconstruction may have been missed, and no other thickness was tried.", "The values leave out spin–orbit coupling."], "structure": {"cell": {"a": 4.28, "c": 12.212}, "sites": [["Zr", "2b", 0, 0, 0.25], ["Pt", "2a", 0, 0, 0], ["Pt", "4f", "1/3", "2/3", 0.1324], ["Al", "4f", "1/3", "2/3", 0.578]], "relaxed_in": "r²SCAN", "starting_structure": "a guess, made by putting other elements into another crystal's structure, and relaxing or resizing it with learned potentials", "slab": {"atoms": 36, "thickness_A": 11.1, "surface_cell": {"a": 4.28, "b": 12.21, "gamma": 90.0}}}, "values": {"surface_energy_J_per_m2": 2.06, "work_function_eV": 3.97, "tensile_surface_stress_averaged_over_directions_N_per_m": 1.1, "outer_atoms_move_out_from_slab_middle_A": {"Zr": -0.27, "Pt": -0.26}}, "ground_state": {"method": "r²SCAN", "program": "dft", "energy_above_hull_meV_per_atom": 18, "magnetic_order": "none"}, "notes_on_the_results": {"notes": ["The cut breaks 19.1 Pt–Al (2.56 to 2.65 Å), 15.3 Zr–Al (3.24 Å), 11.5 Pt–Pt (2.95 Å) and 11.5 Zr–Pt (2.86 to 3.05 Å) bonds per nm², for the two new faces together.", "Another cut of this face gives 1.91 J/m²."]}, "run_times": {"this_property": ["The learned potential PET-OMat, first guess at the structure, which DFT may not use (12 atoms): 10 s on 4 vCPUs (AMD EPYC).", "The learned potential PET-OMat, screening and relaxations of candidate slabs, 3 runs (at most 112 atoms): from 37 s (1 face) to 2.0 min (13 faces) on 16 vCPUs, summing to 3.4 min.", "r²SCAN relaxation in a fixed cell, 6 runs (cell with vacuum): from 18 s (12 atoms, 81 k-points, 4 steps) to 87 s (60 atoms, 18 k-points, 7 steps) on 16 vCPUs, summing to 4.3 min.", "r²SCAN single point, 8 runs: from 16 s (12 atoms, 1,170 k-points) to 1.9 min (24 atoms, 624 k-points) on 16 vCPUs, summing to 7.2 min.", "r²SCAN single point, 2 runs (12 atoms): 43 s (1,014 k-points) and 44 s (169 k-points, cell with vacuum) on 4 vCPUs (Intel Xeon).", "Together these used 4.1 vCPU-hours.", "These runs were for 6 cuts of its faces together."]}}